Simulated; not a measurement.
{"formula": "Tl2SeBr6", "space_group": "P2_1/c", "property": "orbital make-up of the electronic states", "method": {"name": "r²SCAN+rVV10, with Löwdin's projections of the states", "program": "our DFT code", "known_error": "In our tests on 61 crystals, our DFT code and VASP agreed within 0.05 eV on a centre and 1 point on a share nine times in ten, but another choice of orbitals often changes a share by 10 to 60% of itself, and typically moves a centre by 0.1 eV, or by 0.3 for an early metal's d and 0.7 for a metal's p."}, "notes": ["Our DFT code projects the states on free atoms' orbitals, made orthogonal by Löwdin's method, and our own script averages over energy, so counts and shares are approximate.", "A shell's centre is the mean energy of the middle 80% of its filled states, over all its element's atoms, and its marks are the means around their 10% and 90% points. Its count includes its share of the bonds, so a formally empty shell has one too.", "Energies are from the valence-band top, and states are counted down to −17 eV. A shell may have gaps between its marks, so its centre is a mean and needn't be a level. Weight in a distant band can pull a mark far out, and the centre too.", "The shares of the highest filled and the lowest empty state are means over any states that are degenerate with them. Those within 0.3 eV can differ, since a flatter band nearby can outweigh that state.", "The rest of the states lies in shells that aren't named, such as most elements' outer s, or in no orbital, as between the atoms.", "These states are calculated without spin–orbit coupling, which would split Br 4p, Se 4p and Tl 6p.", "The remaining notes are on the crystal's structure and ground state.", "Without spin–orbit coupling, the gap in r²SCAN+rVV10 of a halide of Tl or Pb is typically about 10% too narrow."], "structure": {"cell": {"a": 7.214, "b": 7.231, "c": 12.693, "beta": 124.29}, "sites": [["Tl", "4e", 0.2602, 0.0287, 0.7508], ["Se", "2a", 0, 0, 0], ["Br", "4e", 0.2135, -0.0044, 0.2453], ["Br", "4e", 0.2313, 0.719, 0.0124], ["Br", "4e", 0.2974, 0.2193, 0.017]], "relaxed_in": "r²SCAN+rVV10", "starting_structure": "a calculated one from the Open Quantum Materials Database"}, "values": {"filled_shells": {"Tl 6s": {"electrons_per_atom": 2.0, "centre_eV": -3.28, "lower_mark_eV": -4.4, "upper_mark_eV": -0.6}, "Tl 6p": {"electrons_per_atom": 0.8, "centre_eV": null, "lower_mark_eV": null, "upper_mark_eV": -1.0}, "Se 4p": {"electrons_per_atom": 3.2, "centre_eV": null, "lower_mark_eV": null, "upper_mark_eV": -3.8}, "Br 4p": {"electrons_per_atom": 5.2, "centre_eV": -1.53, "lower_mark_eV": -4.2, "upper_mark_eV": -0.4}}, "shares_within_0.3_eV_of_the_valence_band_top_percent": {"Br 4p": 87, "Tl 6s": 8, "Tl 6p": 1, "the rest": 4}, "shares_within_0.3_eV_of_the_conduction_band_bottom_percent": {"Se 4p": 46, "Br 4p": 45, "Tl 6p": 1, "the rest": 7}, "shares_of_the_highest_filled_state_percent": {"Br 4p": 84, "Tl 6s": 13, "the rest": 3}, "shares_of_the_lowest_empty_state_percent": {"Se 4p": 48, "Br 4p": 43, "Tl 6p": 1, "the rest": 8}}, "ground_state": {"method": "r²SCAN+rVV10", "program": "our DFT code", "energy_above_hull_meV_per_atom": 0, "magnetic_order": "none"}, "notes_on_the_results": {"notes": ["Part of Tl 6p lies far down, among the s bands, which pull its lower mark down to −14.7 eV, and can pull its centre too, which comes out at −4.39 eV, so neither is given as a value.", "Part of Se 4p lies far down, among the s bands, which pull its lower mark down to −10.9 eV, and can pull its centre too, which comes out at −5.11 eV, so neither is given as a value."]}, "run_times": {"this_property": ["Our DFT code, r²SCAN+rVV10 single point with density of states (18 atoms, 48 k-points, 384-point k-mesh for the density of states): 53 s on 16 vCPUs (Intel Xeon)."]}}